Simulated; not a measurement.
{"formula": "Co2FeGe", "space_group": "Fm-3m", "property": "relaxed structure and ground state", "method": {"name": "r²SCAN+rVV10", "program": "dft", "in_general": "The crystal is relaxed with density functional theory in a plane-wave PAW code, using r²SCAN+rVV10, with spin. That is r²SCAN, a meta-GGA functional, with the nonlocal rVV10 term for dispersion forces. DFT starts from a learned potential's guess (PET-MAD or PET-OMat) where that lies near the starting structure, and from the starting structure too where the guess goes far. A few collinear magnetic orders are tried wherever a moment survives, and the relaxation keeps the starting symmetry unless such an order lowers it. All this is at 0 K, for perfectly ordered crystals, without zero-point energy, spin–orbit coupling or a Hubbard U.", "caveats": ["r²SCAN puts the magnetic metals Cr, Fe and Co too low in energy beside many of their compounds, so one that has been made can seem unstable, most of all where that element is among its competing phases. In our tests, the formation energies of CoSb, Co₂P, Zr₂Co, HfCo₂, FeGe, FeSi and Cr₃Si lay about 0.1 to 0.2 eV per atom above measured ones, but those of Pt's alloys with Cr or Fe (CrPt₃, FePt, FePt₃ and Fe₃Pt) lay about as far below."]}, "notes": ["r²SCAN puts the magnetic metals Cr, Fe and Co too low in energy beside many of their compounds, so one that has been made can seem unstable, most of all where that element is among its competing phases. In our tests, the formation energies of CoSb, Co₂P, Zr₂Co, HfCo₂, FeGe, FeSi and Cr₃Si lay about 0.1 to 0.2 eV per atom above measured ones, but those of Pt's alloys with Cr or Fe (CrPt₃, FePt, FePt₃ and Fe₃Pt) lay about as far below."], "values": {"volume_Å3_per_atom": 11.49, "density_g_per_cm3": 8.9, "formation_energy_eV_per_atom": -0.224, "cohesive_energy_eV_per_atom": 4.97, "band_gap_eV": 0.0, "magnetic_order": "ferromagnetic", "net_spin_moment_μB_per_formula_unit": 6.0, "largest_atomic_spin_moment_μB": 3.11}, "structure": {"cell": {"a": 5.686}, "sites": [["Co", "8c", 0.25, 0.25, 0.25], ["Fe", "4a", 0, 0, 0], ["Ge", "4b", 0.5, 0.5, 0.5]], "relaxed_in": "r²SCAN+rVV10", "starting_structure": "a calculated one from the Materials Project", "before_relaxation": {"space_group": "Fm-3m", "cell": {"a": 5.703}, "sites": [["Co", "8c", 0.25, 0.25, 0.25], ["Fe", "4a", 0, 0, 0], ["Ge", "4b", 0.5, 0.5, 0.5]]}}, "notes_on_the_results": {"notes": ["Relaxed Co₂FeGe: space group Fm-3m, 4 atoms in the primitive cell, 11.49 Å³ per atom, 8.90 g/cm³", "Neighbours: Co has 4 Ge at 2.46 Å, 4 Fe at 2.46 Å and 6 Co at 2.84 Å. Fe has 8 Co at 2.46 Å and 6 Ge at 2.84 Å. Ge has 8 Co at 2.46 Å and 6 Fe at 2.84 Å.", "Formation energy: −0.224 eV per atom, from ferromagnetic fcc Co (space group Fm-3m, lower in r²SCAN+rVV10 than its usual form), ferromagnetic bcc Fe (space group Im-3m) and Ge (space group Fd-3m).", "Magnetism: ferromagnetic, with a net moment of 6.00 μB per formula unit (μ₀M = 1.522 T). The moments within atomic spheres, whose radii are about 0.4 of each atom's shortest bond and so grow with it, are Co 1.54, Fe 3.11 μB.", "This is the lowest state found from nine collinear starts. On the structure relaxed from parallel spins, rougher runs with fewer k-points give the states these energies in meV per Co or Fe atom, by the share of pairs that are opposed: parallel, 0; 1/4 of Co–Fe at 2.46 Å and 1/3 of Co–Co at 2.84 Å, +156; 1/4 of Co–Fe at 2.46 Å and half of Co–Co at 2.84 Å, +189. With each relaxed and with the full k-points, the best other state of short period lies 179 meV per Co or Fe atom higher. An order that turns over less often, as with two layers up and two down, or unevenly, as with one spin in four, lies closer to parallel spins, at +144 meV per Co or Fe atom with the full k-points, but isn't counted as the best other state. The list leaves out further states, from +275 up.", "Band gap (r²SCAN+rVV10): none, so it is a metal. The density of states at the Fermi level, averaged over about 0.1 eV, is 0.15 per eV per atom. Its spin polarisation is 100%, in favour of the majority spin. It is a half-metal: the minority spin has a gap of 0.71 eV, with the Fermi level 0.54 eV above the gap's lower edge."]}, "run_times": {"this_calculation": ["r²SCAN+rVV10 single point, 7 runs: from 4 s (4 atoms, 6×6×6 k-mesh, spin-polarised) to 11 s (8 atoms, 432 k-points, spin-polarised, light settings) on 4 vCPUs, summing to 48 s.", "r²SCAN+rVV10 single point, 3 runs (spin-polarised): from 5 s (8 atoms, 864 k-points) to 14 s (16 atoms, 490 k-points) on 16 vCPUs (AMD EPYC), summing to 28 s.", "r²SCAN+rVV10 relaxation (4 atoms, 9×9×9 k-mesh, spin-polarised, 5 steps): 5 s on 4 vCPUs (AMD EPYC).", "r²SCAN+rVV10 relaxation, 4 runs (spin-polarised): from 8 s (4 atoms, 17×17×17 k-mesh, 4 steps) to 16 s (16 atoms, 210 k-points, 7 steps) on 16 vCPUs (AMD EPYC), summing to 44 s.", "r²SCAN+rVV10 single point, 3 runs (spin-polarised, light settings): from 42 s (4 atoms, 9×9×9 k-mesh) to 65 s (8 atoms, 432 k-points) on 4 vCPUs, summing to 2.7 min.", "r²SCAN+rVV10 single point with band energies, 2 runs (4 atoms, 17×17×17 k-mesh, spin-polarised): 9 s (bands at 5 k-points) and 11 s (bands at 145 k-points) on 4 vCPUs (AMD EPYC).", "Together these used 35 vCPU-minutes."]}}